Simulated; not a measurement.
{"formula": "MgCoSi2O6", "space_group": "Pbca", "property": "magnetic ground state among collinear orders", "method": {"name": "r²SCAN+U (U = 2.3 eV on Co)", "program": "dft", "known_error": "On oxides and halides with a U in our tests, it told rightly whether a magnet has a net moment or is an antiferromagnet in 158 of 184, missed measured ordered moments by 0.3 μB on average, and gave an order to 10 of 11 that really have none. Its competing phases and elements may have used any of our builds. Put on one zero, their energies agreed within 0.13 meV per atom in nine of ten, but about one magnetic run in fifty ended in another state."}, "notes": ["The moments are spins alone, and a site's is that within a sphere whose radius is about 0.4 of its atom's shortest bond.", "A label such as O1 counts that element's sites, in the structure's order.", "In our tests on oxides, the gap in r²SCAN with a U missed measured ones by 0.5 eV on average, and was about as often too wide as too narrow."], "caution": "Some of these results are doubtful; see the notes after them.", "values": {"magnetic_order": "antiferromagnetic", "kind_of_order_is_decided_in_this_method": false, "net_moment_μB_per_formula_unit": 0.0, "site_moments_μB": {"Co": [2.57, -2.57], "O1": [0.03, -0.03], "O2": [0.03, -0.03], "O6": [0.03, -0.03]}, "list_of_orders": [{"order": "the ground state's order (spins opposed in all of the Co–Co pairs at 4.73 Å and all at 4.94 Å)", "energy_meV_per_magnetic_atom": -0.9}, {"order": "spins opposed in all of the Co–Co pairs at 4.73 Å and none at 4.94 Å", "energy_meV_per_magnetic_atom": -0.8}, {"order": "spins opposed in 3/4 of the Co–Co pairs at 4.73 Å and 3/4 at 4.94 Å", "energy_meV_per_magnetic_atom": -0.7}, {"order": "spins opposed in all of the Co–Co pairs at 4.73 Å and half at 4.94 Å", "energy_meV_per_magnetic_atom": -0.7}, {"order": "parallel spins", "energy_meV_per_magnetic_atom": 0}]}, "structure": {"cell": {"a": 5.191, "b": 18.239, "c": 8.874}, "sites": [["Mg", "8c", 0.1293, 0.1243, 0.155], ["Co", "8c", 0.1366, 0.1235, 0.5129], ["Si", "8c", 0.0525, 0.7279, 0.6591], ["Si", "8c", 0.2061, 0.0266, 0.8364], ["O", "8c", 0.0403, 0.6837, 0.1629], ["O", "8c", 0.0494, 0.6899, 0.4968], ["O", "8c", 0.096, 0.5526, 0.6983], ["O", "8c", 0.1711, 0.1962, 0.727], ["O", "8c", 0.1932, 0.567, 0.985], ["O", "8c", 0.204, 0.5624, 0.3376]], "relaxed_in": "r²SCAN+U (U = 2.3 eV on Co)", "starting_structure": "a calculated one from the Materials Project"}, "ground_state": {"method": "r²SCAN+U", "program": "dft", "energy_above_hull_meV_per_atom": 0}, "notes_on_the_results": {"notes": ["By their coarse meshes of k-points, the list's energies can be several meV off.", "The lowest orders that were compared lie within 1 meV per magnetic atom of each other, so in this method the crystal would order only below about 10 K, if at all, unless other pairs of spins couple more strongly.", "The magnetic order is undecided, since the lowest states are too close to rank with confidence. One of them has a net moment of 0.7 μB per formula unit, and the values are for another. Spins are opposed in all of the Co–Co pairs at 4.73 Å and in all at 4.94 Å. The spins form (100) layers 1.2 to 1.4 Å apart, two up and two down.", "This is the lowest state found from 31 collinear starts. The list's distances and energies, per Co, are from rougher runs with fewer k-points, on the structure relaxed from parallel spins. With the full k-points, and relaxed only where that promised a gain, this state lies 0.9 meV per Co below parallel spins. Relaxing this order promised next to no gain, so its structure is the one to which the parallel start relaxed. In the rougher runs, an opposed order at −0.2 meV per Co has a gap in r²SCAN+U that is 0.12 eV wider than parallel spins'. The list leaves out further states, from −0.6 up.", "The electrons with a U may settle in several states, and this is the lowest that a search found in this cell."]}}